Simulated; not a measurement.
{"formula": "ErVO4", "space_group": "I4_1/a", "property": "relaxed structure and formation energy", "method": {"name": "r²SCAN", "program": "our DFT code", "known_error": "On compounds of trivalent lanthanides with 4f in the core in our tests, it missed measured volumes by 1.5% and five formation enthalpies by 0.1 eV per atom on average. Its competing phases and elements may have used any of our builds. Put on one zero, their energies agreed within 0.13 meV per atom in nine of ten, but about one magnetic run in fifty ended in another state."}, "notes": ["A learned potential took the relaxation's first steps, and DFT finished it. No distortion of lower symmetry was looked for, except any that an order of spins or orbitals brings, so the crystal may be unstable against one.", "The hull is built from a list of measured and predicted phases of these elements, in the same method. Most of those were relaxed by a learned potential and then loosely by DFT, which in a few left the potential's cell as it was.", "The measured crystal that matches it was made under high pressure, and may be only metastable at normal pressure.", "The formation energy is relative to hcp Er (taken without spin, though weak 5d moments would lower that metal by about 20 meV per atom in r²SCAN with 4f frozen), bcc V and O₂ molecules.", "A real form can lie above another if it is made at high pressure or temperature. DFT can also misrank two forms, as r²SCAN puts rutile above anatase, and hcp Co above bcc.", "Er is calculated as trivalent, with its 4f electrons held in the core, so their moment and levels are left out. Its PAW file is pslibrary's, regenerated with an added f projector that was set by agreement with VASP.", "Holding 4f in the core leaves false steps in formation energy from one lanthanide to the next. In our tests against measurement, and relative to La₂O₃, the sesquioxides in plain r²SCAN are bound too weakly by 0.4 eV for each Pr, 0.25 for Nd and 0.1 for Sm, and too strongly by up to 0.1 for Tb to Er and 0.2 for Tm. Gd's and Lu's, with 4f in the valence, are 0.15 and 0.2 too weak on that scale. The steps are smaller in alloys. The energy above the hull mostly cancels these steps. A frozen 4f shell overstates the lanthanides' contraction. In our r²SCAN tests against measured cells, insulators' volumes were typically 2% too large with Pr or Nd and 1 to 2% too small with Dy to Tm, against 0.5% too large with Y, La or Lu.", "The gap in r²SCAN is usually too narrow, but the 4f levels that are left out, above all Pr's and Tb's, can really lie inside a wide gap, and make the real one narrower still."], "values": {"formation_energy_eV_per_atom": -3.3, "energy_above_hull_meV_per_atom": 22, "band_gap_eV": 3.05, "gap_is_direct": true, "least_direct_gap_eV": 3.05, "density_g_per_cm3": 6.81, "volume_Å3_per_atom": 11.47, "magnetic_order_without_4f_moments": "none", "dimensions_of_bonding": 3, "is_polar": false, "nearest_neighbours_Å": {"V–O": 1.72, "Er–O": 2.32}, "neighbours": {"Er": "8 O (4 at 2.32 and 4 at 2.35 Å) [ErO₈ triangular dodecahedron]", "V": "4 O at 1.72 Å [VO₄ tetrahedron, angles 106 to 117°]", "O": "1 V at 1.72 Å and 2 Er at 2.32 and 2.35 Å"}, "shortest_distances_of_other_pairs_Å": {"Er–V": 3.53, "Er–Er": 3.72, "V–V": 3.72}, "lowest_mixture_of_other_formulas": [{"formula": "ErV3O9", "space_group": "C2/c", "share_of_atoms": 0.5, "formation_energy_eV_per_atom": -2.835, "structure_is_from": "Alexandria"}, {"formula": "Er5V2O12", "space_group": "C2/m", "share_of_atoms": 0.487, "formation_energy_eV_per_atom": -3.58, "structure_is_from": "Alexandria"}, {"formula": "O2", "space_group": "C2/m", "share_of_atoms": 0.013, "formation_energy_eV_per_atom": -0.028, "structure_is_from": "the Materials Project"}], "energy_above_that_mixture_meV_per_atom": -138}, "measured": ["Measured at an unlisted temperature: a = 5.003 Å and c = 11.143 Å (Range and Meister, Acta Crystallographica, Section C, 1990; COD 9007785). That crystal was made under high pressure. The relaxed volume is 1.3% smaller. In the measured cell, the relaxed fractional coordinates put every atom within 0.02 Å of its measured place.", "Measured on ErVO4 (I41/amd): volume 13.17 Å³/atom (diffraction)."], "structure": {"origin_choice": 2, "cell": {"a": 4.989, "c": 11.062}, "sites": [["Er", "4a", 0, 0.25, 0.125], ["V", "4b", 0, 0.25, 0.625], ["O", "16f", 0.1478, 0.0052, 0.294]], "relaxed_in": "r²SCAN", "before_relaxation": {"source": "a measured one from the Crystallography Open Database", "space_group": "I4_1/a", "origin_choice": 2, "cell": {"a": 5.003, "c": 11.143}, "sites": [["Er", "4a", 0, 0.25, 0.125], ["V", "4b", 0, 0.25, 0.625], ["O", "16f", 0.146, 0.005, 0.2946]]}}, "notes_on_the_results": {"notes": ["Through its 8 O, Er shares edges with 4 Er, and corners with 8 V. Through its 4 O, V shares corners with 8 Er.", "The crystal lies 22 meV per atom above another structure of this formula, a measured one (COD 1527109) in space group I4_1/amd. That structure has a formation energy of −3.322 eV per atom and 12.9 Å³ per atom, and is listed with 12 atoms in its primitive cell. On its own mesh of k-points, that structure's gap is 3.3 eV in r²SCAN.", "The relaxed crystal is itself among the listed phases, one from the Materials Project, and the Materials Project or the COD lists a sample in its space group.", "No moments survive from a start with parallel spins.", "The band gap is direct, at Γ."]}, "run_times": {"relaxation_and_ground_state": ["The learned potential PET-OMat, first guess at the structure, which DFT may not use (12 atoms): 9 s on 4 vCPUs (AMD EPYC).", "Our DFT code, r²SCAN single point, 2 runs (12 atoms): 11 s (75 k-points, spin-polarised) and 12 s (288 k-points) on 4 vCPUs (AMD EPYC).", "Our DFT code, r²SCAN relaxation (12 atoms, 75 k-points, 5 steps): 11 s on 4 vCPUs (AMD EPYC).", "Our DFT code, r²SCAN single point with band energies, 2 runs (12 atoms, 75 k-points): 8 s (bands at 3 k-points) and 13 s (bands at 80 k-points) on 4 vCPUs (AMD EPYC).", "Together these used 4.3 vCPU-minutes."]}}